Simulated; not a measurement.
{"formula": "CdO", "space_group": "R3m", "property": "phonon spectrum", "method": {"name": "harmonic phonons by finite displacements in r²SCAN", "program": "The DFT code for the forces and phonopy 4.13 for the interpolation, with our own scripts for the force constants and sums", "known_error": "In our tests of r²SCAN on insulators without moments, the highest optical frequency at Γ, without any longitudinal shift, was typically 1.3% from the measured one (91 crystals) and the entropy at 298 K 1.2% (62), with nine in ten within about 6 and 4%, but one soft polar mode was 30% too low."}, "notes": ["The force constants are from frozen waves at 4 distinct wavevectors, on a superlattice that is at least 7 Å across. The softest waves were calculated again with more k-points.", "On a superlattice under 10 Å across the displacements may be off by 5% or more, since it has few of the long waves on which they rest.", "The sums over the modes are given whether or not the crystal survives to each temperature, and leave out anharmonicity and thermal expansion.", "An instability between the calculated wavevectors could be missed, as could a weak one to a uniform strain.", "The Debye temperature is that of a Debye spectrum with the same mean frequency, and can lie far from the usual one, which rests on the sound waves.", "The dispersion's lines are in the reciprocal axes of the conventional cell, and run from Γ up to the wave that doubles the primitive cell. A point with * is interpolated, which is least sure for the lowest branches, and can make a real mode imaginary. On a superlattice under 10 Å across, a low mode with * can be off by half or more, as one was in our test of HfVGe. Without the LO–TO splitting, its longitudinal modes may be too low at ζ = 0, and any interpolated point is less sure.", "Wavevectors q are in the reciprocal axes of the conventional cell.", "The remaining notes are on the crystal's structure and ground state.", "The gap of an oxide of Zn, Cd, In or tetravalent Sn in r²SCAN is often half the real one."], "caution": "Some of these results are doubtful; see the notes after them.", "values": {"has_imaginary_modes": false, "highest_frequency_cm-1": 475, "optical_frequencies_at_gamma_cm-1": [45, 45, 48, 48, 147, 149, 322, 349, 349, 370, 370, 372, 372, 454, 459], "frequencies_at_zone_boundary_cm-1": {"q = (0, 0, 3/2)": [28, 28, 29, 29, 52, 52, 85, 85, 171, 354, 354, 358, 358, 377, 377, 445, 453, 457], "q = (1/2, 0, 1/2)": [45, 58, 72, 73, 77, 90, 166, 175, 182, 364, 381, 388, 404, 405, 407, 468, 471, 474], "q = (0, 1/2, 1)": [50, 56, 57, 75, 78, 96, 167, 175, 182, 368, 383, 388, 391, 406, 413, 466, 472, 475]}, "dispersion_cm-1": {"(ζ, 0, 0)": {"ζ = 0": [0, 0, 0, 45, 45, 48, 48, 147, 149, 322, 349, 349, 370, 370, 372, 372, 454, 459], "ζ = 3/8*": [41, 57, 66, 73, 81, 91, 150, 173, 176, 354, 377, 394, 397, 404, 405, 451, 461, 464], "ζ = 3/4*": [32, 39, 56, 58, 67, 113, 129, 144, 164, 367, 377, 381, 394, 397, 418, 423, 441, 449], "ζ = 9/8*": [29, 33, 36, 57, 59, 79, 85, 116, 166, 358, 365, 366, 376, 383, 390, 401, 448, 462], "ζ = 3/2": [50, 56, 57, 75, 78, 96, 167, 175, 182, 368, 383, 388, 391, 406, 413, 466, 472, 475]}, "(ζ, ζ, 0)": {"ζ = 0": [0, 0, 0, 45, 45, 48, 48, 147, 149, 322, 349, 349, 370, 370, 372, 372, 454, 459], "ζ = 1/6*": [36, 55, 73, 78, 87, 91, 125, 161, 162, 342, 378, 389, 394, 406, 408, 423, 444, 448], "ζ = 1/4*": [54, 66, 73, 88, 104, 111, 151, 169, 171, 364, 379, 391, 408, 419, 426, 452, 456, 458], "ζ = 1/3*": [38, 59, 76, 104, 117, 128, 159, 166, 170, 366, 379, 385, 433, 438, 443, 446, 451, 455], "ζ = 1/2": [50, 56, 57, 75, 78, 96, 167, 175, 182, 368, 383, 388, 391, 406, 413, 466, 472, 475]}, "(0, 0, ζ)": {"ζ = 0": [0, 0, 0, 45, 45, 48, 48, 147, 149, 322, 349, 349, 370, 370, 372, 372, 454, 459], "ζ = 3/8*": [8, 8, 25, 43, 43, 49, 49, 133, 159, 337, 349, 349, 367, 367, 374, 374, 451, 466], "ζ = 3/4*": [15, 15, 39, 39, 48, 51, 51, 117, 166, 351, 351, 364, 364, 374, 376, 376, 451, 472], "ζ = 9/8*": [22, 22, 34, 34, 52, 52, 68, 101, 170, 353, 353, 361, 361, 377, 377, 416, 454, 469], "ζ = 3/2": [28, 28, 29, 29, 52, 52, 85, 85, 171, 354, 354, 358, 358, 377, 377, 445, 453, 457]}}, "density_of_states": {"bin_width_cm-1": 25, "percent_of_modes": [1, 8, 12, 9, 6, 2, 11, 1, 0, 0, 0, 0, 0, 1, 7, 14, 11, 7, 10]}, "mean_frequency_cm-1": 254, "mean_frequency_by_element_cm-1": {"Cd": 119, "O": 389}, "debye_temperature_of_the_mean_frequency_K": 488, "widest_gap_cm-1": 140, "branch_groups": [{"branches": 9, "range_cm-1": [0, 182], "kinetic_energy_percent": {"Cd": 93}}, {"branches": 9, "range_cm-1": [322, 475], "kinetic_energy_percent": {"O": 93}}], "zero_point_energy_meV_per_atom": 47.3, "vibrational_free_energy_meV_per_atom": {"50 K": 46, "100 K": 42, "200 K": 25, "298 K": -1, "600 K": -121, "1000 K": -337}, "vibrational_entropy_J_per_K_mol_atoms": {"50 K": 4.9, "100 K": 11.3, "200 K": 21.5, "298 K": 29.5, "600 K": 45.4, "1000 K": 57.8}, "isochoric_heat_capacity_J_per_K_mol_atoms": {"50 K": 7.0, "100 K": 11.6, "200 K": 18.2, "298 K": 21.3, "600 K": 23.9, "1000 K": 24.6}, "isochoric_specific_heat_at_298_K_J_per_g_K": 0.331, "mean_on_site_force_constant_N_per_m": {"Cd": 143, "O": 151}, "rms_displacement_along_one_axis_at_298_K_Å": {"Cd": 0.13, "O": 0.128}, "rms_displacement_along_one_axis_at_0_K_Å": {"Cd": 0.044, "O": 0.06}, "rms_displacement_by_axis_at_298_K_Å": {"Cd": {"c": 0.135, "perpendicular to c": 0.127}, "O": {"c": 0.133, "perpendicular to c": 0.125}}}, "measured": ["Measured on CdO (Fm-3m): Debye temperature 450 K.", "Measured on CdO (Fm-3m): heat capacity 43.4 J/(mol K), or 21.7 J/(K·mol of atoms) (298.15 K, evaluated compilation).", "Measured on CdO (rock-salt, Fm-3m): heat capacity 43.4 J/(mol K).", "Measured on CdO (B1, Fm-3m): heat capacity 43.43 J/(mol K) (298 K).", "Measured on CdO (rocksalt, Fm-3m): highest zone-centre phonon 262 cm⁻¹ (infrared measurements).", "Measured on CdO (Fm-3m): standard entropy 54.8 J/(mol K) (298.15 K, evaluated compilation).", "Measured on CdO (Fm-3m): standard entropy 55 J/(mol K), or 27.5 J/(K·mol of atoms) (298 K).", "Measured on CdO (Fm-3m): standard entropy 54.81 J/(mol K) (298 K)."], "structure": {"cell": {"a": 3.618, "c": 25.872}, "sites": [["Cd", "3a", 0, 0, 0], ["Cd", "3a", 0, 0, 0.2219], ["Cd", "3a", 0, 0, 0.4441], ["O", "3a", 0, 0, 0.0852], ["O", "3a", 0, 0, 0.3075], ["O", "3a", 0, 0, 0.5293]], "relaxed_in": "r²SCAN", "starting_structure": "a calculated one from the Alexandria database"}, "ground_state": {"method": "r²SCAN", "program": "dft", "energy_above_hull_meV_per_atom": 84, "magnetic_order": "none"}, "notes_on_the_results": {"notes": ["With so small a gap the electrons are smeared by 0.15 eV, as a metal's are, which can put some of them across it.", "The band gap in r²SCAN is too small for Born charges, so the LO–TO splitting is left out near Γ, and the top of each band of modes may be too low. So may the highest frequency, and any gap between the bands may be too wide or not be real.", "The zone's boundary is listed only where a wave doubles the cell. The softest mode there has 88% of its kinetic energy on Cd and 12% on O, and moves the atoms mostly perpendicular to c.", "The remaining notes are on the crystal's structure and ground state.", "The crystal lies 84 meV per atom above another structure of this formula, a measured one (COD 9006671) in space group Fm-3m."]}, "run_times": {"this_property": ["r²SCAN single point, 2 runs (6 atoms): 21 s (968 k-points) and 39 s (2,704 k-points) on 4 vCPUs (AMD EPYC).", "r²SCAN single point, 48 runs: from 15 s (6 atoms, 968 k-points) to 79 s (12 atoms, 1,352 k-points) on 16 vCPUs (AMD EPYC), summing to 25 min.", "phonopy, phonon spectrum and thermal properties from given force constants (6 atoms): 2 s on 4 vCPUs (AMD EPYC).", "phonopy, phonon density of states from given force constants (6 atoms): 2 s on 4 vCPUs (AMD EPYC).", "phonopy, phonon dispersion from given force constants (6 atoms): 2 s on 4 vCPUs (AMD EPYC).", "Together these used 6.8 vCPU-hours."]}}